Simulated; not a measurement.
{"formula": "LaInGeS4", "space_group": "P2_1", "property": "point defect", "of": {"defect": "S vacancy", "site": ["S", "2a", 0.4103, 0.5181, 0.6423]}, "method": {"name": "HSE06 supercell at one k-point, with the atoms held where r²SCAN+rVV10 left them after a search in PBEsol, and corrected for its size", "program": "VASP 6.6.1, with our DFT code for the band gap and the permittivities, and pydefect 0.10.1 for the correction", "known_error": "Seven anion vacancies' levels were 0.5 eV from measured ones on average."}, "notes": ["The remaining notes are on the crystal's structure and ground state.", "The gap in r²SCAN+rVV10 is typically 20 to 30% too narrow, by our tests."], "caution": "Some of these results are doubtful; see the notes after them.", "structure": {"cell": {"a": 6.658, "b": 6.712, "c": 8.517, "beta": 107.42}, "sites": [["La", "2a", 0.2355, 0, 0.0554], ["In", "2a", 0.2801, 0.0933, 0.5676], ["Ge", "2a", 0.2111, 0.5316, 0.8064], ["S", "2a", 0.0244, 0.2744, 0.2364], ["S", "2a", 0.0147, 0.2599, 0.7778], ["S", "2a", 0.4046, 0.5675, 0.0688], ["S", "2a", 0.4103, 0.5181, 0.6423]], "relaxed_in": "r²SCAN+rVV10", "starting_structure": "a calculated one from the Open Quantum Materials Database"}, "values": {"host_band_gap_eV": 2.17, "stable_charges": [2, 0], "further_charges_may_be_stable": true, "transition_levels": [{"charges": "+2/0", "above_valence_band_eV": 0.43, "below_conduction_band_eV": 1.74}]}, "ground_state": {"method": "r²SCAN+rVV10", "program": "our DFT code", "energy_above_hull_meV_per_atom": 126, "magnetic_order": "none"}, "notes_on_the_results": {"notes": ["Charges from +2 to 0 were calculated, in a supercell of 56 atoms whose images lie 11.3 Å apart. There, at one mean-value k-point, away from Γ, VASP relaxed seven defect structures with PBEsol, and then, with r²SCAN+rVV10, the best at each charge that the defect held. A relaxation stops, often at its first step in the second functional, once it is predicted to gain under 4 meV more in the first or 8 meV in the second, and that gain is counted. One that runs out of steps may have up to 50 meV left. The size correction (after Kumagai and Oba) uses a static permittivity of 15.1 to 19.4 by axis. Of three sites it is on the one that is lowest at a charge of +2, by 0.26 and 0.57 eV in PBEsol. Its other charges were started only there, and on another site its levels may differ. Of the four sites that S has, only three were calculated.", "VASP then ran HSE06 on three of the defect's structures and on the perfect cell, with the atoms held. Those are the states that were stable in r²SCAN or might become so, and the hybrid hasn't tested any other charge. The valence-band top is the perfect cell's highest level, moved by r²SCAN's step from its k-point to the true top, and the gap of 2.2 eV is HSE06's by our DFT code.", "As the Fermi level rises through the gap, the defect's charge goes from +2 to 0. (+2/0) lies 0.43 eV above the valence-band top and 1.74 eV below the conduction-band bottom. It takes more than one electron at once (negative U), and there the charge +1 lies 0.15 eV higher. No negative state was found to be stable in the gap.", "Counting from the valence-band top, the study from r²SCAN+rVV10's energies, in the same gap, has (+2/0) at 0.39 eV.", "At a charge of +2, its nearest Ge (at first 2.20 Å away) moves about 0.15 Å inwards. At a charge of 0, its nearest Ge (at first 2.20 Å away) moves about 0.35 Å inwards.", "Much of the conduction-band bottom lies on La, whose 4f levels r²SCAN+rVV10 misplaces, so the defect's levels are less sure than usual. No run was made at a negative charge, since the search stops where PBEsol shows no level of the defect's own for more electrons, so such a state isn't ruled out. Not every starting structure settled in the search for a distortion that traps an electron at a charge of +2, so a lower state at a charge of +1 may have been missed.", "The remaining notes are on the crystal's structure and ground state.", "The crystal's relaxation moved far from the starting structure."]}, "run_times": {"this_property": ["Our DFT code, r²SCAN single point (14 atoms, 24 k-points): 12 s on 4 vCPUs (AMD EPYC).", "Our DFT code, r²SCAN single point (14 atoms, 120 k-points): 12 s on 16 vCPUs (AMD EPYC).", "Our DFT code, r²SCAN single point with band energies, 2 runs (14 atoms, 24 k-points): 17 s (bands at 74 k-points) and 19 s (bands at 85 k-points) on 16 vCPUs (AMD EPYC).", "Our DFT code, r²SCAN single point with band energies (14 atoms, 60 k-points, bands at 4 k-points): 20 s on 4 vCPUs (AMD EPYC).", "Our DFT code, HSE06 single point with band energies (14 atoms, 24 k-points, bands at 4 k-points): 2.7 min on 16 vCPUs (AMD EPYC).", "Our DFT code, r²SCAN DFPT Γ-point phonons, permittivity and Born charges with their ground state (14 atoms, 48 k-points, further k-points of its own for the field's response): 83 s on 16 vCPUs (AMD EPYC).", "pydefect, finite-size charge corrections, 13 runs: 2 to 3 s each on 4 vCPUs, summing to 32 s.", "Its runs, timed or not, include those on the perfect crystal, and the semilocal search for the defect's structures."]}}